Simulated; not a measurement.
{"formula": "Sn6As2TeSe3", "space_group": "C2/m", "property": "plasma frequency and Fermi velocity", "method": {"name": "r²SCAN+rVV10", "program": "The DFT code and BoltzTraP2 26.3.1", "known_error": "In our tests on 28 metals, its plasma frequencies missed the measured ones by 13% in the median and were mostly too high, most of all in the magnets Fe and FeSn, at 1.7 and 2.6 times the measured."}, "notes": ["BoltzTraP2 interpolated the bands from 4521 irreducible k-points. The sums over the Fermi surface are at 300 K, without spin–orbit coupling. The plasma frequency is Drude's, unscreened. All electrons are taken to have one mean free path λ, which isn't calculated. Correlations that make electrons heavier are left out."], "structure": {"cell": {"a": 18.421, "b": 4.167, "c": 8.449, "beta": 103.26}, "sites": [["Sn", "4i", 0.1738, 0, 0.0972], ["Sn", "4i", 0.1737, 0, 0.5746], ["Sn", "4i", 0.4948, 0, 0.7337], ["As", "4i", 0.3334, 0, 0.6654], ["Te", "2a", 0, 0, 0], ["Se", "2c", 0, 0, 0.5], ["Se", "4i", 0.334, 0, 0.1652]], "relaxed_in": "r²SCAN+rVV10", "starting_structure": "a calculated one from the Alexandria database"}, "values": {"plasma_frequency_eV": 4.24, "rms_fermi_velocity_1e5_m_per_s": 6.73, "resistivity_times_mean_free_path_1e-16_ohm_m2": 19.8, "lowest_plasma_frequency_eV": 3.77, "highest_plasma_frequency_eV": 4.51, "resistivity_times_mean_free_path_along_best_axis_1e-16_ohm_m2": 17.9, "resistivity_times_mean_free_path_along_worst_axis_1e-16_ohm_m2": 24.2}, "ground_state": {"method": "r²SCAN+rVV10", "program": "dft", "energy_above_hull_meV_per_atom": 67, "magnetic_order": "none"}, "notes_on_the_results": {"notes": ["The plasma frequency is 4.51 eV along c, 4.41 along b and 3.77 normal to the bc plane, with a root mean square of 4.24. On their own k-mesh, these sums have 0.40 states per eV and atom at the Fermi level.", "The resistivity times λ is 17.9 × 10⁻¹⁶ Ω m² along b, 18.4 at 2° from c and 24.2 at 2° from the normal to the bc plane, with a harmonic mean of 19.8."]}, "run_times": {"this_property": ["r²SCAN+rVV10 single point with band energies, 11 runs (12 atoms, 160 k-points): from 15 s (bands at 80 k-points) to 80 s (bands at 1,507 k-points) on 16 vCPUs, summing to 7.5 min.", "BoltzTraP2, band interpolation and Boltzmann transport, 4 runs (12 atoms, 5 bands): from 6 s (80 irreducible k-points) to 17 s (1,453 irreducible k-points) on 4 vCPUs (AMD EPYC), summing to 38 s.", "BoltzTraP2, band interpolation and Boltzmann transport (12 atoms, 5 bands, 4,521 irreducible k-points): 49 s on 32 vCPUs (AMD EPYC).", "Together these used 2.5 vCPU-hours."]}}